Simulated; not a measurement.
{"formula": "Co2Pt2O7", "space_group": "Fd-3m", "property": "band gap", "method": {"name": "HSE06, without phonons or spin–orbit coupling", "program": "dft", "known_error": "In our tests HSE06 and r²SCAN disagreed on which magnets are half-metals, as on Co₂MnSi and Co₂FeSi, and we have no test of one spin's gap against measurement."}, "notes": ["HSE06 exaggerates a metal's splitting of the spins, and can make a half-metal of one that really has no such gap, or no moments.", "The calculation keeps the crystal's symmetry, so it could miss a gap that needs orbitals or charges to order, or atoms to pair.", "Spin–orbit coupling, which is left out, can open a gap in a partly filled 4d or 5d shell.", "The remaining notes are on the crystal's structure and ground state.", "r²SCAN+U can choose the wrong magnetic order, or give one to a crystal that really has none."], "caution": "The crystal's structure or ground state is in some doubt; see the notes after the results.", "values": {"band_gap_eV": 0.0, "gap_of_one_spin_eV": 3.94, "sizes_of_the_largest_moments_within_atomic_spheres_μB": {"Co": 2.41, "O": 0.4, "Pt": 0.11}}, "structure": {"origin_choice": 2, "cell": {"a": 9.71}, "sites": [["Co", "16c", 0, 0, 0], ["Pt", "16d", 0.5, 0.5, 0.5], ["O", "8a", 0.125, 0.125, 0.125], ["O", "48f", 0.4022, 0.125, 0.125]], "relaxed_in": "r²SCAN+U (U = 2.3 eV on Co)", "starting_structure": "a calculated one from the Alexandria database"}, "ground_state": {"method": "r²SCAN+U", "program": "dft", "energy_above_hull_meV_per_atom": 97, "band_gap_eV": 0.0, "band_gap_with_spin_orbit_eV": 0.0, "magnetic_order": "ferromagnetic"}, "notes_on_the_results": {"notes": ["It is a half-metal in HSE06: the minority spin has a gap of 3.94 eV, with the Fermi level about 0.7 eV above the gap's lower edge.", "In r²SCAN+U it is a half-metal too.", "The remaining notes are on the crystal's structure and ground state.", "The Co ions lie on a symmetry axis and, by a rough count from the net moment, may have their d level partly filled, and no run started from a Jahn–Teller distortion that alternates from ion to ion. So r²SCAN+U could have missed a gap that needs such a distortion, or an order of the orbitals or charges.", "The crystal comes out as a metal with its U, which suits insulators: a U favours moments, and an order of charges or orbitals that would open a gap can be missed."]}, "run_times": {"this_property": ["HSE06 single point with band energies, 2 runs (22 atoms, 4×4×4 k-mesh, bands at 2 k-points, spin-polarised): 69 to 88 s each on 16 vCPUs (AMD EPYC).", "PBEsol+U single point, 2 runs (22 atoms, 16 k-points, spin-polarised): 7 to 8 s each on 4 vCPUs (AMD EPYC).", "PBEsol+U search for the lowest filling of the orbitals (22 atoms, 16 k-points, spin-polarised, light settings): 35 s on 4 vCPUs (AMD EPYC).", "Together these used 45 vCPU-minutes."]}}